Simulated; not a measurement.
{"formula": "SrRhCuZn", "space_group": "R3m", "property": "plasma frequency and Fermi velocity", "method": {"name": "r²SCAN", "program": "The DFT code and BoltzTraP2 26.3.1", "known_error": "In our tests on 28 metals, its plasma frequencies missed the measured ones by 13% in the median and were mostly too high, most of all in the magnets Fe and FeSn, at 1.7 and 2.6 times the measured."}, "notes": ["BoltzTraP2 interpolated the bands from 638 irreducible k-points. The sums over the Fermi surface are at 300 K, without spin–orbit coupling. The plasma frequency is Drude's, unscreened. All electrons are taken to have one mean free path λ, which isn't calculated. Correlations that make electrons heavier are left out."], "values": {"plasma_frequency_eV": 4.5, "rms_fermi_velocity_1e5_m_per_s": 6.71, "resistivity_times_mean_free_path_1e-16_ohm_m2": 16.9, "lowest_plasma_frequency_eV": 3.17, "highest_plasma_frequency_eV": 5.03, "resistivity_times_mean_free_path_along_best_axis_1e-16_ohm_m2": 13.7, "resistivity_times_mean_free_path_along_worst_axis_1e-16_ohm_m2": 31.7}, "structure": {"cell": {"a": 4.299, "c": 15.722}, "sites": [["Sr", "3a", 0, 0, 0], ["Rh", "3a", 0, 0, 0.1902], ["Cu", "3a", 0, 0, 0.813], ["Zn", "3a", 0, 0, 0.5044]], "relaxed_in": "r²SCAN", "starting_structure": "a calculated one from the Alexandria database"}, "ground_state": {"method": "r²SCAN", "program": "dft", "energy_above_hull_meV_per_atom": 12, "magnetic_order": "none"}, "notes_on_the_results": {"notes": ["The plasma frequency is 5.03 eV in the ab plane and 3.17 along c, with a root mean square of 4.50. On their own k-mesh, these sums have 0.36 states per eV and atom at the Fermi level.", "The resistivity times λ is 13.7 × 10⁻¹⁶ Ω m² in the ab plane and 31.7 along c, with a harmonic mean of 16.9."]}, "run_times": {"this_property": ["r²SCAN single point with band energies, 4 runs (4 atoms, 675 k-points): from 15 s (bands at 133 k-points) to 28 s (bands at 320 k-points) on 4 vCPUs (AMD EPYC), summing to 89 s.", "r²SCAN single point with band energies (4 atoms, 675 k-points, bands at 638 k-points): 12 s on 16 vCPUs (AMD EPYC).", "BoltzTraP2, band interpolation and Boltzmann transport, 3 runs (4 atoms, 3 bands): from 8 s (133 irreducible k-points) to 8 s (638 irreducible k-points) on 4 vCPUs (AMD EPYC), summing to 24 s.", "Together these used 11 vCPU-minutes."]}}